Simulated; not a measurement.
{"title": "On GaF₃(01-12) at its fivefold site, one Ga atom takes 2 Cl in exchange for the surface's halide", "sort": "ligand exchange", "process": "A model of a step in thermal atomic layer etching. Materials and reagents are varied systematically, so this pair needn't be a known or workable etch.", "surface": "GaF₃(01-12) at its fivefold site. The reacting atom is one of the top Ga atoms, chosen for its low coordination. It starts with 5 F as neighbours, of which no F is terminal.", "notation": "Each energy is that of its equation's right side less the left, so it's negative where energy is released. What isn't in square brackets is a gas.", "series": [{"series": "On fluorides and fluorinated surfaces, a metal atom takes 2 Cl in exchange for the surface's halide", "what_changes": "the surface", "here": "GaF₃(01-12) at its fivefold site"}, {"series": "On surfaces of GaF₃, a metal atom takes 2 Cl in exchange for the surface's halide", "what_changes": "the face or the site", "here": "GaF₃(01-12) at its fivefold site"}, {"series": "On the fivefold site of the (01-12) face of a trifluoride of corner-sharing octahedra, a metal atom takes 2 Cl in exchange for the surface's halide", "what_changes": "the compound", "here": "GaF₃"}, {"series": "On GaF₃(01-12) at its fivefold site, one Ga atom takes 2 of an anionic ligand in exchange for the surface's halide", "what_changes": "the ligand", "here": "Cl"}, {"series": "On GaF₃(01-12) at its fivefold site, one Ga atom takes one Cl after another", "what_changes": "their number", "here": 2}], "method": {"slab": "The slab was cut from the crystal, at r²SCAN+rVV10's lattice, as a stoichiometric and nonpolar one whose ending the learned potential PET-MAD chose. Both its sides were relaxed in r²SCAN+rVV10 before its lowest atoms were held. For this record DFT relaxed all but the 56 held atoms of the slab's 192 (Ga₄₈F₁₄₄), in a periodic cell of 14.21 by 14.21 Å at 86° (2.01 nm²) that is 30 Å high.", "dft": "Plane-wave PAW DFT in our DFT code, with a cutoff of 570 eV (around which the plane waves fade out), the Γ point alone, Gaussian smearing of 0.02 eV and a dipole correction. Each gas is one molecule in a box, at the same cutoff. Structures were converged on r²SCAN+rVV10's own forces, to 0.03 eV/Å unless a doubt says otherwise, by our optimiser, in which a learned potential only chooses the next point. Each energy is then a single point with a search for lower electronic states, magnetic ones included. The values in HSE06-D3(BJ), rev-vdW-DF2, RPBE and ωB97M-V are such single points on r²SCAN+rVV10's structures, and not those methods' own minima or saddles. RPBE has no dispersion term, so can put a state that dispersion binds, as it does a large adsorbed molecule, far too high.", "search": "Each changed surface was searched with the potential PET-MAD-S 1.6, learned from r²SCAN without spin, with D3(BJ) added, in 144 to 480 relaxations from random starts, short hot dynamics, ligands placed anew and hops of anions. Only forms in which every ligand is whole and bonded to the reacting atom, and no other metal atom has moved by over 1.6 Å, were counted. Those counts include a deeper search, from new starts and with more moves of anions, for the surface with 2 Cl on its Ga atom and 2 F fewer and the surface without its Ga atom and 3 F. The vacancy was also searched without the limit on moves. More starts were then made from these states' forms and their relatives' (with other ligands, or more or fewer, on this slab or a like one), and most were first relaxed and ranked with a second learned potential. Such a start led DFT to the given form of [the surface without its Ga atom and 3 F, with its other metal atoms free to change sites]. This record's counts and times leave out that ranking, and the starts that weren't kept. Molecules' shapes and spins were searched with the learned potential OrbMol-v2. DFT relaxed the lowest one or few of each, and its own lowest is given. A lower form may exist.", "crystal": "The bulk crystal is GaF₃ in the space group R-3c, relaxed in r²SCAN+rVV10, with a 5×5×5 mesh of k-points."}, "known_errors": ["This sort missed our check against the temperatures at which chlorosilanes and TiCl₄ begin to etch fluoride powders, which tests only an order. Over 17 cases, the energy of an atom's whole removal from one flat face in r²SCAN+rVV10 put 28 of 38 like pairs (74%) in the measured order, where the mark was 75% and chance gives 50%. Those cases rest on seven slabs, and no other ligand or sort of surface was tested.", "A search with twice the effort and another seed led DFT to a form of one of the changed surfaces over 0.1 eV lower in 11 of 46 repeated cases (by up to 1.33 eV). Those repeats were made without any deeper search. On halides, slabs with 1.5 to 2.1 times the atoms changed 12 cases' energies by 0.076 eV on average (2.1% of their mean size), and by at most 0.22. VASP, on the same structures and where it found the same total moments, changed 26 cases' energies by 0.035 eV on average (1.3% of their mean size), and by at most 0.18. A finer k-mesh changed 24 cases' energies by 0.007 eV on average (0.2% of their mean size), and by at most 0.08.", "With two or more ligands on the atom, one search alone can miss a far lower form. ", "Molecules and crystals passed our check of the changes between like cases, against measured or tabulated enthalpies, which include the vibrations that these energies lack. r²SCAN+rVV10's mean errors, with their shares of the enthalpies' mean size, were 0.17 eV (5%) for 19 sublimations of halides, 0.10 eV (9%) for 13 gaseous dimers and adducts, 0.31 eV (33%) for 9 gas reactions that each exchange two to four F for Cl (half of it from InF₃ alone) and 0.33 eV (35%) for 4 reactions that form gaseous acetylacetonates. In the first two groups its values mostly lie above the enthalpies. On r²SCAN+rVV10's structures the four shares were 4, 8, 50 and 52% in HSE06-D3(BJ); 11, 10, 39 and 46% in rev-vdW-DF2; 43, 42, 41 and 53% in RPBE; 4, 5, 35 and 24% in ωB97M-V.", "Energies are electronic ones, extrapolated to no smearing, with no zero-point, thermal or entropy terms and no spin–orbit coupling. They hold for this slab and coverage, and the slab's size wasn't varied for this case.", "These are differences between minima. No barrier was calculated, nor any decomposition of the ligands, and each gas is the one written molecule, though some would condense or form larger ones."], "values": [{"quantity": "energy to take up the last ligand from its acid", "definition": "[the surface with 1 Cl on its Ga atom and 1 F fewer] + HCl → [the surface with 2 Cl on its Ga atom and 2 F fewer] + HF", "eV": {"r²SCAN+rVV10": 0.25, "HSE06-D3(BJ)": 0.16, "rev-vdW-DF2": 0.21, "RPBE": 0.47, "ωB97M-V": 0.24}, "agreement": "The 4 methods with dispersion agree on the sign, and span 0.09 eV, or 36% of r²SCAN+rVV10's value. RPBE, without dispersion, has the same sign as r²SCAN+rVV10."}, {"quantity": "energy for the atom to leave with its ligands", "definition": "[the surface with 2 Cl on its Ga atom and 2 F fewer] → [the surface without its Ga atom and 3 F] + GaFCl₂", "eV": {"r²SCAN+rVV10": 3.77, "HSE06-D3(BJ)": 3.25, "rev-vdW-DF2": 2.83, "RPBE": 0.88, "ωB97M-V": 3.57}, "agreement": "The 4 methods with dispersion agree on the sign, and span 0.94 eV, or 25% of r²SCAN+rVV10's value. RPBE, without dispersion, has the same sign as r²SCAN+rVV10."}, {"quantity": "energy for the atom to leave as its plain halide", "definition": "[the starting surface] → [the surface without its Ga atom and 3 F] + GaF₃", "eV": {"r²SCAN+rVV10": 4.76, "HSE06-D3(BJ)": 4.23, "rev-vdW-DF2": 3.73, "RPBE": 2.28, "ωB97M-V": 4.55}, "agreement": "The 4 methods with dispersion agree on the sign, and span 1.03 eV, or 22% of r²SCAN+rVV10's value. RPBE, without dispersion, has the same sign as r²SCAN+rVV10."}, {"quantity": "energy of the whole removal from this site", "definition": "[the starting surface] + 2 HCl → [the surface without its Ga atom and 3 F] + GaFCl₂ + 2 HF", "eV": {"r²SCAN+rVV10": 3.96, "HSE06-D3(BJ)": 3.31, "rev-vdW-DF2": 2.96, "RPBE": 1.53, "ωB97M-V": 3.73}, "agreement": "The 4 methods with dispersion agree on the sign, and span 1.00 eV, or 25% of r²SCAN+rVV10's value. RPBE, without dispersion, has the same sign as r²SCAN+rVV10."}, {"quantity": "energy of the vacancy's healing", "definition": "[the surface without its Ga atom and 3 F] → [the surface without its Ga atom and 3 F, with its other metal atoms free to change sites]", "eV": {"r²SCAN+rVV10": -1.06, "HSE06-D3(BJ)": -1.05, "rev-vdW-DF2": -1.06, "RPBE": -1.36, "ωB97M-V": -1.1}, "agreement": "The 4 methods with dispersion agree on the sign, and span 0.05 eV, or 5% of r²SCAN+rVV10's value. RPBE, without dispersion, has the same sign as r²SCAN+rVV10."}, {"quantity": "energy of the whole removal from the bulk crystal", "definition": "[one Ga atom's share of the bulk crystal] + 2 HCl → GaFCl₂ + 2 HF", "eV": {"r²SCAN+rVV10": 2.13, "HSE06-D3(BJ)": 1.61, "rev-vdW-DF2": 1.45, "RPBE": 0.38, "ωB97M-V": 1.93}, "agreement": "The 4 methods with dispersion agree on the sign, and span 0.68 eV, or 32% of r²SCAN+rVV10's value. RPBE, without dispersion, has the same sign as r²SCAN+rVV10."}, {"quantity": "dimerisation energy of the product", "definition": "2 GaFCl₂ → (GaFCl₂)₂", "eV": {"r²SCAN+rVV10": -1.77, "HSE06-D3(BJ)": -1.59, "rev-vdW-DF2": -1.42, "RPBE": -1.02, "ωB97M-V": -1.68}, "agreement": "The 4 methods with dispersion agree on the sign, and span 0.35 eV, or 20% of r²SCAN+rVV10's value. RPBE, without dispersion, has the same sign as r²SCAN+rVV10."}, {"quantity": "energy to take up the last ligand from another reagent", "definition": "[the surface with 1 Cl on its Ga atom and 1 F fewer] + SiCl₄ → [the surface with 2 Cl on its Ga atom and 2 F fewer] + SiFCl₃", "eV": {"r²SCAN+rVV10": -0.3, "HSE06-D3(BJ)": -0.27, "rev-vdW-DF2": -0.27, "RPBE": 0.01, "ωB97M-V": -0.28}, "agreement": "The 4 methods with dispersion agree on the sign, and span 0.03 eV, or 10% of r²SCAN+rVV10's value."}, {"quantity": "energy of the whole removal from this site by that reagent", "definition": "[the starting surface] + 2 SiCl₄ → [the surface without its Ga atom and 3 F] + GaFCl₂ + 2 SiFCl₃", "eV": {"r²SCAN+rVV10": 2.87, "HSE06-D3(BJ)": 2.44, "rev-vdW-DF2": 2.0, "RPBE": 0.6, "ωB97M-V": 2.68}, "agreement": "The 4 methods with dispersion agree on the sign, and span 0.87 eV, or 30% of r²SCAN+rVV10's value. RPBE, without dispersion, has the same sign as r²SCAN+rVV10."}], "notes": ["In the search for the surface with 1 Cl on its Ga atom and 1 F fewer, the learned potential met a form 0.21 eV below its own lowest, in which a ligand was no longer bonded to the reacting atom, and which DFT didn't calculate. That form was passed over, so the state may be metastable.", "In the search for the surface with 2 Cl on its Ga atom and 2 F fewer, the learned potential met a form 0.73 eV below its own lowest, in which a ligand was no longer bonded to the reacting atom, and which DFT didn't calculate. That form was passed over, so the state may be metastable.", "The energies of leaving and removal are to the vacancy at the atom's own site. Adding the energy of healing gives them once its neighbours have moved."], "states": {"about": "All of these are r²SCAN+rVV10's, unless a key names another method. An atom's number is its place in the cell, and a bonded neighbour is any atom within about 1.3 times the sum of the covalent radii. A slab's gap and edges are those of the whole thin slab at its k-points, surface states and underside included, so they aren't the material's own. Where a molecule has no bound empty level, its LUMO is a state of its box. The dipole is the whole cell's, and is positive where its positive end is on top. Numbers differ from state to state. Positions are those of the reacting atom, its ligands and their bonded neighbours, or of the atoms around a vacancy, with the vacuum along +z.", "each": [{"state": "the starting surface", "formula": "Ga₄₈F₁₄₄", "bonded_neighbours_Å": {"Ga44": "F173 1.83, F96 1.84, F172 1.84, F171 1.85, F175 1.85"}, "bonds_that_tie_it_to_the_surface_Å": {"Ga44": [1.83, 1.84, 1.84, 1.85, 1.85]}, "bader_charges_e": {"Ga44": 2.23}, "gap_eV": {"r²SCAN+rVV10": 4.49, "HSE06-D3(BJ)": 6.03}, "band_edges_from_the_vacuum_eV": {"r²SCAN+rVV10": {"highest_filled": -10.25, "lowest_empty": -5.76}, "HSE06-D3(BJ)": {"highest_filled": -11.43, "lowest_empty": -5.4}}, "dipole_e_Å": 0.0, "positions_Å": "Ga44 1.17 7.77 14.68; F96 -0.48 7.32 15.37; F171 2.97 8.10 14.45; F172 1.01 9.45 15.44; F173 0.60 8.18 12.99; F175 1.55 5.98 14.48"}, {"state": "the surface with 1 Cl on its Ga atom and 1 F fewer", "formula": "Ga₄₈ClF₁₄₃", "other_starts_relaxed_by_dft_lie_higher_by_eV": [0.24, 0.36], "bonded_neighbours_Å": {"Ga44": "F172 1.86, F175 1.88, F96 1.88, F173 1.91, F171 1.91, Cl192 2.54"}, "bonds_that_tie_it_to_the_surface_Å": {"Ga44": [1.86, 1.88, 1.88, 1.91, 1.91]}, "ligands'_bonds_to_metal_atoms_Å": ["Cl: Cl192–Ga44 2.54, Cl192–Ga46 2.28"], "rise_from_its_starting_place_Å": 0.14, "bader_charges_e": {"Ga44": 2.17, "Cl192": -0.53}, "gap_eV": {"r²SCAN+rVV10": 4.17, "HSE06-D3(BJ)": 5.27}, "dipole_e_Å": 0.32}, {"state": "the surface with 2 Cl on its Ga atom and 2 F fewer", "formula": "Ga₄₈Cl₂F₁₄₂", "other_starts_relaxed_by_dft_lie_higher_by_eV": [0.08], "bonded_neighbours_Å": {"Ga44": "F171 1.88, F170 1.89, F174 1.91, F172 1.91, Cl192 2.26, Cl191 2.58"}, "bonds_that_tie_it_to_the_surface_Å": {"Ga44": [1.88, 1.89, 1.91, 1.91]}, "ligands'_bonds_to_metal_atoms_Å": ["Cl: Cl191–Ga44 2.58, Cl191–Ga46 2.26", "Cl: Cl192–Ga15 2.35, Cl192–Ga44 2.26"], "rise_from_its_starting_place_Å": 0.2, "bader_charges_e": {"Ga44": 2.07, "Cl191": -0.54, "Cl192": -0.53, "sum over the ligands": -1.07}, "gap_eV": {"r²SCAN+rVV10": 4.0, "HSE06-D3(BJ)": 5.21}, "band_edges_from_the_vacuum_eV": {"r²SCAN+rVV10": {"highest_filled": -9.48, "lowest_empty": -5.48}, "HSE06-D3(BJ)": {"highest_filled": -10.32, "lowest_empty": -5.11}}, "dipole_e_Å": 0.35, "positions_Å": "Ga15 -2.49 7.81 15.13; Ga44 1.40 7.81 14.88; Ga46 4.62 7.72 14.99; F170 3.04 8.22 14.01; F171 1.04 9.60 15.32; F172 0.64 8.05 13.14; F174 1.68 5.97 14.50; Cl191 3.20 7.96 16.73; Cl192 -0.42 7.31 16.11"}, {"state": "HCl", "formula": "HCl", "bonded_neighbours_Å": {"H1": "Cl2 1.28"}, "bader_charges_e": {"H1": 0.29, "Cl2": -0.29}}, {"state": "HF", "formula": "HF", "bonded_neighbours_Å": {"H1": "F2 0.92"}, "bader_charges_e": {"H1": 0.72, "F2": -0.72}}, {"state": "the surface without its Ga atom and 3 F", "formula": "Ga₄₇F₁₄₁", "other_starts_relaxed_by_dft_lie_higher_by_eV": [0.08, 0.1, 0.12, 0.19], "bonded_neighbours_Å": {"F170": "Ga40 1.77", "F172": "Ga44 1.72", "F95": "Ga15 1.73", "Ga47": "F180 1.72, F158 1.84, F173 1.89, F166 1.92, F76 1.93", "Ga44": "F172 1.72, F168 1.85, F169 1.89, F98 1.91, F171 1.92", "Ga45": "F179 1.72, F140 1.83, F127 1.86, F148 1.94, F167 1.97", "Ga31": "F174 1.86, F138 1.87, F141 1.90, F139 1.91, F137 1.92, F140 1.94"}, "gap_eV": {"r²SCAN+rVV10": 4.33, "HSE06-D3(BJ)": 5.87}, "dipole_e_Å": 0.64, "positions_Å": "Ga31 8.52 7.81 14.83; Ga44 1.09 4.17 14.93; Ga45 5.00 7.67 15.12; Ga47 1.45 11.27 14.92; F95 12.64 7.85 16.36; F170 0.66 8.26 12.97; F172 1.39 5.84 15.25"}, {"state": "GaFCl₂", "formula": "GaCl₂F", "bonded_neighbours_Å": {"Ga1": "F2 1.73, Cl4 2.09, Cl3 2.09"}, "bader_charges_e": {"Ga1": 1.76, "F2": -0.7, "Cl3": -0.53, "Cl4": -0.53}, "homo_lumo_gap_eV": {"r²SCAN+rVV10": 5.86, "HSE06-D3(BJ)": 6.82}, "positions_Å": "Ga1 8.15 7.65 7.91; F2 8.42 9.35 7.76; Cl3 6.90 6.72 6.51; Cl4 9.10 6.64 9.48"}, {"state": "GaF₃", "formula": "GaF₃", "bonded_neighbours_Å": {"Ga1": "F4 1.72, F2 1.72, F3 1.72"}, "bader_charges_e": {"Ga1": 2.07, "F4": -0.69}}, {"state": "the surface without its Ga atom and 3 F, with its other metal atoms free to change sites", "formula": "Ga₄₇F₁₄₁", "other_starts_relaxed_by_dft_lie_higher_by_eV": [0.74, 0.94, 0.95, 1.15, 1.26], "bonded_neighbours_Å": {"F172": "Ga45 1.95, Ga44 1.96", "Ga45": "F95 1.85, F170 1.86, F169 1.90, F172 1.95, F97 1.98, F96 1.99", "F169": "Ga45 1.90, Ga47 1.97", "F170": "Ga45 1.86, Ga40 1.89", "F95": "Ga45 1.85, Ga15 1.92", "Ga15": "F174 1.71, F179 1.89, F99 1.90, F177 1.91, F95 1.92", "Ga31": "F139 1.72, F138 1.84, F137 1.90, F166 1.91, F127 2.01", "Ga16": "F102 1.85, F101 1.87, F100 1.89, F177 1.90, F99 1.91, F98 1.93"}, "gap_eV": {"r²SCAN+rVV10": 4.44, "HSE06-D3(BJ)": 5.98}, "dipole_e_Å": 0.3}, {"state": "(GaFCl₂)₂", "formula": "Ga₂Cl₄F₂", "bonded_neighbours_Å": {"Ga1": "F2 1.91, F6 1.91, Cl4 2.09, Cl3 2.09", "Ga5": "F2 1.91, F6 1.91, Cl8 2.09, Cl7 2.09"}, "bader_charges_e": {"Ga1": 1.82, "Ga5": 1.82, "F6": -0.74, "Cl8": -0.54}}, {"state": "SiCl₄", "formula": "SiCl₄", "bonded_neighbours_Å": {"Si1": "Cl3 2.02, Cl2 2.02, Cl5 2.02, Cl4 2.02"}, "bader_charges_e": {"Si1": 3.03, "Cl5": -0.76}}, {"state": "SiFCl₃", "formula": "SiCl₃F", "bonded_neighbours_Å": {"Si1": "F2 1.57, Cl3 2.01, Cl4 2.01, Cl5 2.01"}, "bader_charges_e": {"Si1": 3.14, "F2": -0.86, "Cl5": -0.76}}]}, "run_times": ["r²SCAN+rVV10 relaxation in our DFT code, with the learned potential PET-MAD choosing the steps, 17 runs (188 to 192 atoms): 59 to 362 s each on 16 vCPUs (AMD EPYC, AMD EPYC 9755).", "r²SCAN+rVV10 single point in our DFT code, with a search for lower electronic states, 17 runs (188 to 192 atoms): 98 to 259 s each on 16 vCPUs (AMD EPYC, AMD EPYC 9755).", "search for low forms with the learned potential PET-MAD and D3(BJ), 7 runs (188 to 192 atoms): 2,351 to 4,671 s each on 16 vCPUs (AMD EPYC, Intel Xeon).", "search for low forms with the learned potential PET-MAD and D3(BJ) (192 atoms): 2,441 s on 32 vCPUs (Intel Xeon).", "rev-vdW-DF2 single point in our DFT code, with a search for lower electronic states, 5 runs (188 to 192 atoms): 71 to 220 s each on 16 vCPUs (AMD EPYC, AMD EPYC 9755).", "RPBE single point in our DFT code, with a search for lower electronic states, 5 runs (188 to 192 atoms): 50 to 176 s each on 16 vCPUs (AMD EPYC, AMD EPYC 9755).", "HSE06-D3(BJ) single point in our DFT code, with a search for lower electronic states, 4 runs (188 to 192 atoms): 20 to 22 s each on one H200.", "ωB97M-V single point in our DFT code, with a search for lower electronic states, 3 runs (192 atoms): 55 to 58 s each on one H200.", "search for a molecule's low forms with the learned potential OrbMol-v2, 7 runs (2 to 7 atoms): 9 to 20 s each on 8 vCPUs (AMD EPYC, Intel Xeon).", "r²SCAN+rVV10 relaxation of a molecule in our DFT code, with the learned potential OrbMol-v2 choosing the steps, 7 runs (2 to 8 atoms): 12 to 17 s each on 16 vCPUs (AMD EPYC).", "r²SCAN+rVV10 single point of a molecule in our DFT code, with a search for lower electronic states, 6 runs (2 to 5 atoms): 28 to 37 s each on 8 vCPUs (AMD EPYC).", "rev-vdW-DF2 single point of a molecule in our DFT code, with a search for lower electronic states, 6 runs (2 to 5 atoms): 18 to 26 s each on 8 vCPUs (AMD EPYC).", "RPBE single point of a molecule in our DFT code, with a search for lower electronic states, 6 runs (2 to 5 atoms): 9 to 12 s each on 8 vCPUs (AMD EPYC).", "HSE06-D3(BJ) single point of a molecule in our DFT code, with a search for lower electronic states, 6 runs (2 to 5 atoms): 17 to 28 s each on 8 vCPUs (AMD EPYC).", "ωB97M-V single point of a molecule in our DFT code, with a search for lower electronic states, 6 runs (2 to 5 atoms): 60 to 99 s each on 8 vCPUs (AMD EPYC).", "ωB97M-V single point in our DFT code, with a search for lower electronic states, 2 runs (188 atoms): 59 to 64 s each on one H100.", "HSE06-D3(BJ) single point in our DFT code, with a search for lower electronic states (188 atoms): 21 s on one H100.", "r²SCAN+rVV10 single point of a molecule in our DFT code, with a search for lower electronic states (8 atoms): 21 s on 16 vCPUs (AMD EPYC).", "rev-vdW-DF2 single point of a molecule in our DFT code, with a search for lower electronic states (8 atoms): 17 s on 16 vCPUs (AMD EPYC).", "RPBE single point of a molecule in our DFT code, with a search for lower electronic states (8 atoms): 9 s on 16 vCPUs (AMD EPYC).", "HSE06-D3(BJ) single point of a molecule in our DFT code, with a search for lower electronic states (8 atoms): 14 s on one H200.", "ωB97M-V single point of a molecule in our DFT code, with a search for lower electronic states (8 atoms): 23 s on one H200.", "r²SCAN+rVV10 single point of the bulk crystal in our DFT code, with a search for lower electronic states (8 atoms): 5 s on 16 vCPUs (AMD EPYC).", "rev-vdW-DF2 single point of the bulk crystal in our DFT code, with a search for lower electronic states (8 atoms): 5 s on 16 vCPUs (AMD EPYC).", "RPBE single point of the bulk crystal in our DFT code, with a search for lower electronic states (8 atoms): 4 s on 16 vCPUs (AMD EPYC).", "HSE06-D3(BJ) single point of the bulk crystal in our DFT code, with a search for lower electronic states (8 atoms): 56 s on 16 vCPUs (AMD EPYC).", "ωB97M-V single point of the bulk crystal in our DFT code, with a search for lower electronic states (8 atoms): 18 s on one H200."]}